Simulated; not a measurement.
{"formula": "Ca2Pt3AgAl4", "space_group": "P-4m2", "property": "plasma frequency and Fermi velocity", "method": {"name": "r²SCAN", "program": "The DFT code and BoltzTraP2 26.3.1", "known_error": "In our tests on 28 metals, its plasma frequencies missed the measured ones by 13% in the median and were mostly too high, most of all in the magnets Fe and FeSn, at 1.7 and 2.6 times the measured."}, "notes": ["BoltzTraP2 interpolated the bands from 276 irreducible k-points. The sums over the Fermi surface are at 300 K, without spin–orbit coupling. The plasma frequency is Drude's, unscreened. All electrons are taken to have one mean free path λ, which isn't calculated. Correlations that make electrons heavier are left out."], "structure": {"cell": {"a": 4.296, "c": 10.341}, "sites": [["Ca", "2g", 0, 0.5, 0.2506], ["Pt", "1a", 0, 0, 0], ["Pt", "2g", 0, 0.5, 0.6302], ["Ag", "1b", 0.5, 0.5, 0], ["Al", "1c", 0.5, 0.5, 0.5], ["Al", "1d", 0, 0, 0.5], ["Al", "2g", 0, 0.5, 0.8686]], "relaxed_in": "r²SCAN", "starting_structure": "a calculated one from the Alexandria database"}, "values": {"plasma_frequency_eV": 4.65, "rms_fermi_velocity_1e5_m_per_s": 5.55, "resistivity_times_mean_free_path_1e-16_ohm_m2": 13.5, "lowest_plasma_frequency_eV": 3.61, "highest_plasma_frequency_eV": 5.1, "resistivity_times_mean_free_path_along_best_axis_1e-16_ohm_m2": 11.0, "resistivity_times_mean_free_path_along_worst_axis_1e-16_ohm_m2": 24.5}, "ground_state": {"method": "r²SCAN", "program": "dft", "energy_above_hull_meV_per_atom": 35, "magnetic_order": "none"}, "notes_on_the_results": {"notes": ["The plasma frequency is 5.10 eV in the ab plane and 3.61 along c, with a root mean square of 4.65. On their own k-mesh, these sums have 0.51 states per eV and atom at the Fermi level.", "The resistivity times λ is 11.0 × 10⁻¹⁶ Ω m² in the ab plane and 24.5 along c, with a harmonic mean of 13.5."]}, "run_times": {"this_property": ["r²SCAN single point with band energies (10 atoms, 256 k-points, bands at 50 k-points): 26 s on 4 vCPUs (AMD EPYC).", "r²SCAN single point with band energies, 4 runs (10 atoms, 256 k-points): from 14 s (bands at 276 k-points) to 22 s (bands at 320 k-points) on 16 vCPUs (AMD EPYC), summing to 70 s.", "BoltzTraP2, band interpolation and Boltzmann transport, 3 runs (10 atoms, 10 bands): from 5 s (126 irreducible k-points) to 6 s (276 irreducible k-points) on 4 vCPUs (AMD EPYC), summing to 17 s.", "Together these used 22 vCPU-minutes."]}}